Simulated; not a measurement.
{"formula": "CaBiO(CO3)F", "space_group": "Pcca", "property": "band gap", "method": {"name": "HSE06, without phonons or spin–orbit coupling, but for the values that name the coupling", "program": "dft", "known_error": "In our tests on 56 compounds of Tl, Pb or Bi, HSE06 without spin–orbit coupling missed the measured gap by 0.5 eV on average, and was usually too wide."}, "notes": ["The change that spin–orbit coupling makes to the gap is from HSE06 made self-consistent with it.", "In our tests on 16 gaps under 4 eV, HSE06 with the coupling was 0.2 eV narrower than measured on average, and it can be 1 eV narrower in an ionic crystal."], "structure": {"cell": {"a": 5.354, "b": 13.591, "c": 5.359}, "sites": [["Ca", "4c", 0, 0.4006, 0.25], ["Bi", "4c", 0, 0.0945, 0.25], ["C", "4c", 0, 0.7439, 0.25], ["O", "4c", 0, 0.8406, 0.25], ["O", "4d", 0.25, 0, 0.0027], ["O", "8f", 0.1482, 0.3007, 0.8973], ["F", "4e", 0.25, 0.5, 0.0125]], "relaxed_in": "r²SCAN", "starting_structure": "a measured one from the Crystallography Open Database"}, "values": {"band_gap_eV": 4.04, "gap_type": "direct", "valence_top_at": "Γ", "conduction_bottom_at": "Γ", "least_direct_gap_eV": 4.04, "band_gap_with_spin_orbit_eV": 3.61, "least_direct_gap_with_spin_orbit_eV": 3.61}, "ground_state": {"method": "r²SCAN", "program": "dft", "energy_above_hull_meV_per_atom": 0, "band_gap_eV": 2.99, "band_gap_with_spin_orbit_eV": 2.57, "magnetic_order": "none"}, "run_times": {"this_property": ["HSE06 single point with band energies (32 atoms, 36 k-points, bands at 1 k-point): 54 s on 16 vCPUs (AMD EPYC).", "HSE06 single point (32 atoms, 12 k-points): 18 s on 16 vCPUs (AMD EPYC).", "HSE06+SOC single point (32 atoms, 12 k-points): 2.1 min on 16 vCPUs (AMD EPYC).", "Together these used 53 vCPU-minutes."]}}